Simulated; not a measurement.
{"step": "Si3H8* + Cl* → SiH3SiH2SiH2* + HCl*", "face": "NbSi₂(10-12)", "about": "Part of a network of reactions for the thermal atomic layer deposition of NbSi2 on itself. The slab was cut from the crystal at rev-vdW-DF2's lattice (a = 4.810, c = 6.607 Å), and is 7.6 Å thick, with its lowest 52% of atoms held and Si outermost. In rev-vdW-DF2 it had the lowest surface energy, by only 1 to 3%, of 24 endings of 6 low-index faces that aren't polar, each in its smallest cell, at chemical potentials midway between those of the film's equilibria with its two neighbouring solids. In rev-vdW-DF2's tests of this slab with Cl, CO and an adatom, a finer k-mesh than the energies' moved an energy of adsorption by up to 0.006 eV (0.5%), a wider cell (where the site was the same) by 0.01 eV (1.0%), and more held layers by 0.03 eV (2.5%), where the percentages are of those energies' mean size.", "method": "Plane-wave PAW DFT in our DFT code. rev-vdW-DF2 made the structures and vibrations, from starts that learned potentials proposed, and r²SCAN+rVV10, optB88-vdW and RPBE are single points on those structures. optB88-vdW is close kin to rev-vdW-DF2, so their agreement shows little, and RPBE has no dispersion, so it binds large fragments too weakly. A star marks what is adsorbed. Each fragment is alone in its cell on a clean face, where a film that grows is crowded and rough. Energies are electronic, with no zero-point energy unless they say so. The slab is Nb27Si60, with its lowest 45 atoms held, in a cell of 1.53 nm² by 25 Å, with a dipole correction. Its k-mesh is 2×2 shifted for structures and 3×3 shifted for energies, which are extrapolated from a Gaussian smearing of 0.2 eV. Each energy had a search for lower electronic states. rev-vdW-DF2's also tested for a magnet, and the other methods have spin only where it found one. Wavenumbers are with the slab held still, so by the reduced mass the stretch of a bond to one of its atoms is too low, by up to about half where that atom is much the lighter. Reactants and products are each at their lowest found, and apart, from runs that aren't among those timed here. For a metal complex that any cycle doses, a whole silane, H2, O2, O3 and N2O, that is only among the forms in which it lands from the gas. Atoms count as bonded within 1.22 times the sum of their covalent radii plus 0.1 Å, and hollows of different stacking aren't told apart.", "search": "The learned potential PET-MAD began 18 scans and 40 guesses with the bonds half made, and refined the lowest, which it also tried at 24 other places. Another learned potential climbed from 32 copies of the lowest tops. DFT tried 2 of the lowest paths, and a lower one may exist. Moves between sites and conformers are taken to be faster than the step. One calculator jumped between all these structures, which is the likely cause of any warning on its trajectory's energy.", "known_errors": ["Against 15 barriers of small molecules on Ru, Rh, Ir and NiAl, derived from measurements (three are those of functionals that match molecular beams, one of them RPBE), the mean absolute error was 0.41 eV (46% of the mean size) in rev-vdW-DF2, 0.50 (55%) in r²SCAN+rVV10, 0.35 (39%) in optB88-vdW and 0.16 (18%) in RPBE. On average rev-vdW-DF2 put the 7 from the gas 0.56 eV (77%) too low, the 5 splittings on the surface 0.29 eV (31%) too low and the 3 recombinations 0.28 eV (22%) too high. In rev-vdW-DF2, 29 differences between them of over 0.2 eV (0.87 on average) were 58% off, and 86% had the right sign. So rev-vdW-DF2 missed our pass mark (0.2 eV and 25%, with differences under 50% off and 85% right in sign). RPBE met it. Trends between faces are barely tested. No measured case had a halogen, a precursor or a large ligand, or was on Mo or a silicide.", "A random 162 steps were searched again on PET-MAD alone, about three times as hard and from another seed. In rev-vdW-DF2 its top was over 0.1 eV lower (about 14% of a typical barrier) in 24, and that much higher in 11. Only 10 of the lower ones were converged saddles that lead to the products, and those were at most 0.5 eV lower.", "As a test of the program alone, VASP made r²SCAN+rVV10 single points on the same structures for 1099 steps of smaller fragments without spin. Its barriers differed from our DFT code's by a mean 0.004 eV (0.6% of their mean size), and by at most 0.03."], "outcome": "The top is a saddle that was converged on DFT's forces, with a negative curvature along its mode. DFT relaxations from its two sides gave the structures before and after it. Those could stop at 0.05 eV/Å, so either may be a shelf and no true minimum.", "top_above_the_reactants_eV": {"r²SCAN+rVV10": 2.16, "optB88-vdW": 1.73, "RPBE": 1.83}, "reaction_energy_eV": {"rev-vdW-DF2": 0.89, "r²SCAN+rVV10": 0.97, "optB88-vdW": 0.71, "RPBE": 0.57, "range": "0.40 eV, 51% of their mean size (0.26 eV without RPBE)", "signs": "agree"}, "rates": {"about": "By transition-state theory, at kT/h over the highest in free energy of the top and the two sides, with no tunnelling, diffusion or count of equivalent paths. Where two fragments meet, a constant is per site, and is to be multiplied by both coverages. The adsorbate's atoms vibrate harmonically on a rigid slab, with imaginary modes and those under 50 cm⁻¹ raised to that, which understates the entropy of what is loosely bound.", "°C": [200, 300, 400], "forward": {"rev-vdW-DF2_zero_point_change_to_the_top_eV": -0.06, "rev-vdW-DF2_prefactor_over_the_top_at_300_°C_per_s": "1.9e+14", "log10_rate_constant_per_s": {"rev-vdW-DF2": [-5.9, -2.2, 0.3], "r²SCAN+rVV10": [-8.2, -4.2, -1.4], "optB88-vdW": [-3.7, -0.4, 1.8], "RPBE": [-4.7, -1.3, 1.1], "range": [4.5, 3.8, 3.2], "range_without_RPBE": [4.5, 3.8, 3.2]}}, "backward": {"rev-vdW-DF2_zero_point_change_to_the_top_eV": -0.07, "rev-vdW-DF2_prefactor_over_the_top_at_300_°C_per_s": "7.0e+12", "log10_rate_constant_per_s": {"rev-vdW-DF2": [2.3, 4.2, 5.5], "r²SCAN+rVV10": [0.8, 3.0, 4.5], "optB88-vdW": [2.7, 4.5, 5.8], "RPBE": [0.1, 2.4, 4.0], "range": [2.6, 2.1, 1.8], "range_without_RPBE": [1.9, 1.5, 1.3]}}}, "in_rev-vdW-DF2": {"apart": {"Si3H8*": "Si to 2 Nb and 1 Si (×2); H to 1 Nb (×4); Si to 1 Si", "Cl*": "Cl to 1 Nb and 1 Si", "HCl*": "no bond to the slab", "SiH3SiH2SiH2*": "Si to 1 Nb and 1 Si; H to 1 Nb (×3); Si to 2 Nb and 1 Si"}, "along_the_path": {"before": {"eV_against_the_top_on_the_structures_mesh": -1.43, "parting_Si1–H2_Å": 1.68, "forming_H2–Cl12_Å": 3.74, "bonded": "Si to 2 Nb and 1 Si; H to 1 Nb (×3); Si to 1 Nb; Cl to 1 Nb and 1 Si"}, "top": {"eV_against_the_top_on_the_structures_mesh": 0.0, "parting_Si1–H2_Å": 2.34, "forming_H2–Cl12_Å": 1.6, "bonded": "Si to 2 Nb and 1 Si; H to 1 Nb (×2); Si to 1 Nb; Cl to 1 Si"}, "after": {"eV_against_the_top_on_the_structures_mesh": -0.46, "parting_Si1–H2_Å": 3.42, "forming_H2–Cl12_Å": 1.32, "bonded": "Si to 2 Nb; H to 1 Nb (×2); Si to 1 Nb"}}, "at_the_top": {"bonds_to_the_slab_Å": {"Si1–Nb(s)": [2.72, 2.79], "Si1–Si(s)": [2.79], "H3–Nb(s)": [1.96], "Si8–Nb(s)": [3.2], "H9–Nb(s)": [1.97], "Cl12–Si(s)": [2.72]}, "own_bonds_Å": {"Si1–H3": 1.63, "Si1–H4": 1.51, "Si1–Si5": 2.39, "Si5–H6": 1.5, "Si5–H7": 1.5, "Si5–Si8": 2.34, "Si8–H9": 1.57, "Si8–H10": 1.5, "Si8–H11": 1.49, "H2–Cl12": 1.6}, "bader_charge_e": -0.81, "bader_charges_e": {"Si1": 0.94, "Si5": 1.37, "Si8": 1.73, "Cl12": -0.46}, "work_function_eV": {"clean": 4.98, "with_it": 5.01}, "d_band_centre_of_the_bonded_atoms_when_clean_eV": 0.62, "largest_move_of_a_slab_atom_Å": 0.21, "wavenumbers_cm-1": "870i 54 58 72 83 104 116 162 174 189 203 315 360 388 452 455 469 479 575 604 631 655 671 734 739 875 884 1012 1259 1430 1811 2025 2085 2107 2121 2150"}}, "run_times": ["a search for a fragment's poses with the learned potential PET-MAD (98 atoms): 1,390 s on 16 vCPUs (AMD EPYC).", "a search for a step's saddles with the learned potential PET-MAD (99 atoms): 2,178 s on 16 vCPUs (AMD EPYC).", "rev-vdW-DF2 search for a saddle and its ends in our DFT code, with the learned potential PET-MAD choosing the steps, 2 runs (99 atoms): 556 to 954 s each on 16 vCPUs (AMD EPYC).", "rev-vdW-DF2 relaxation of a slab in our DFT code (87 atoms): 33 s on 16 vCPUs (AMD EPYC).", "rev-vdW-DF2 single point on a slab in our DFT code, with a search for lower electronic states, 3 runs (87 to 99 atoms): 16 to 300 s each on 16 vCPUs (AMD EPYC).", "r²SCAN+rVV10 single point on a slab in our DFT code, with a search for lower electronic states, 2 runs (87 to 99 atoms): 89 to 168 s each on 16 vCPUs (AMD EPYC).", "optB88-vdW single point on a slab in our DFT code, with a search for lower electronic states, 2 runs (87 to 99 atoms): 48 to 58 s each on 16 vCPUs (AMD EPYC).", "RPBE single point on a slab in our DFT code, with a search for lower electronic states, 2 runs (87 to 99 atoms): 24 to 51 s each on 16 vCPUs (AMD EPYC).", "searches for saddles and their ends with a learned potential, and not DFT (99 atoms): 31 s on one shared H100.", "rev-vdW-DF2 force constants of an adsorbate by finite differences in our DFT code, 2 runs (99 atoms): 558 to 589 s each on 16 vCPUs (AMD EPYC)."]}